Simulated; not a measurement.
{"formula": "Ca3SiO", "space_group": "Imma", "property": "core-level binding energy in X-ray photoemission", "of": {"line": "Ca 2p3/2"}, "method": {"name": "HSE06 without the valence electrons' spin–orbit coupling, with a core electron taken out of one atom in a supercell of 40 atoms, and the valence electrons relaxed (ΔSCF)", "program": "dft", "known_error": "In our tests without moments, this calculation in HSE06 missed 25 measured lines of B to Ti by 0.45 eV on average, mostly on the low side."}, "notes": ["The hole leaves the supercell charged. The DFT code adds 0.15 eV for its periodic images, with the electrons' permittivity of 14.2 to 14.3 that it gives in r²SCAN.", "Counted from the valence band's top, an energy tells as much of that top as of the atom's charge, and a spectrum that is counted from the Fermi level would lie higher.", "The sites of Ca are numbered as the structure lists them, and a value without a site is the mean over its atoms.", "The energies are the calculation's own, with no measured line to set their scale. In the supercell, the DFT code's search for a lower state of the electrons was off. Satellites, vibrations and surfaces are left out.", "The remaining notes are on the crystal's structure and ground state.", "A measured crystal that otherwise matches it is reported with a distortion to a lower symmetry, which the calculated one lacks."], "caution": "The crystal's structure or ground state is in some doubt; see the notes after the results.", "structure": {"cell": {"a": 6.636, "b": 9.387, "c": 6.659}, "sites": [["Ca", "4e", 0, 0.25, 0.0361], ["Ca", "8g", 0.25, 0.5184, 0.25], ["Si", "4e", 0, 0.25, 0.501], ["O", "4a", 0, 0, 0]], "relaxed_in": "r²SCAN", "starting_structure": "a calculated one from the Materials Project"}, "values": {"binding_energy_from_the_valence_band_top_eV": 345.25, "binding_energy_from_the_valence_band_top_by_site_eV": {"Ca1": 345.27, "Ca2": 345.25}, "counted_from": "the valence band's top"}, "ground_state": {"method": "r²SCAN", "program": "dft", "energy_above_hull_meV_per_atom": 0, "magnetic_order": "none"}, "notes_on_the_results": {"notes": ["The same calculation in plain r²SCAN gives a mean of 347.83 eV. Part of that difference is the core's own, and alike in all of the element's crystals.", "The remaining notes are on the crystal's structure and ground state.", "In r²SCAN, a gap as narrow as this crystal's is often half the real one, or less."]}, "run_times": {"this_property": ["HSE06 single point (10 atoms, 4×4×4 k-mesh): 22 s on 16 vCPUs (AMD EPYC).", "r²SCAN DFPT permittivity and Born charges with their ground state (10 atoms, 180 k-points, 1,215-point k-mesh for the density and further k-points of its own for the field's response): 2.0 min on 16 vCPUs (AMD EPYC).", "pydefect, image-charge correction: 1 s on 4 vCPUs (AMD EPYC).", "HSE06 ΔSCF core-level binding energy from a ground state and a spin-polarised core-hole run, 2 runs (40 atoms, 16 k-points): 15 to 27 min each on 32 vCPUs (AMD EPYC).", "r²SCAN single point (10 atoms, 4×4×4 k-mesh): 4 s on 4 vCPUs (AMD EPYC).", "r²SCAN ΔSCF core-level binding energy from a ground state and a spin-polarised core-hole run, 2 runs (40 atoms, 16 k-points): 80 to 82 s each on 16 vCPUs (Intel Xeon).", "Together these used 24 vCPU-hours."]}}